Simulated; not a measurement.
{"formula": "KDy(CO3)2", "space_group": "C2/c", "property": "large polarons", "method": {"name": "r²SCAN, by Fröhlich's model and Feynman's solution of it, from the band masses, the Born charges and the vibrations at Γ", "program": "our DFT code", "known_error": "In our tests on six simple semiconductors and halides, the electrons' coupling lay within 20% of the value that follows from measurements in five (listed by Devreese, arXiv:cond-mat/0004497) and was half of it in CuCl (whose measured phonon we took from memory), and holes, edges of d or f bands and compounds of Pb, Bi or Po weren't tested; none of those tests used our PAW files with 4f in the core."}, "notes": ["With 4f held in the core, the band edges are those of the other electrons, and the real crystal may have a 4f level between them.", "Masses are in electron masses, at the polar phonons' energy from each band edge, and α is the Fröhlich coupling. The model leaves out short-range forces, which can trap a carrier whatever its α.", "Here k is in the reciprocal vectors of the cell that is given.", "The remaining notes are on the crystal's structure and ground state.", "Dy is calculated as trivalent, with its 4f electrons held in the core, so their moment and levels are left out. Its PAW file is pslibrary's, regenerated with an added f projector that was set by agreement with VASP.", "The gap in r²SCAN is usually too narrow, but the 4f levels that are left out, above all Pr's and Tb's, can really lie inside a wide gap, and make the real one narrower still."], "caution": "Some of these results are doubtful; see the notes after them.", "values": {"electron_frohlich_coupling": 4.82, "electron_polaron_binding_meV": 263, "electron_polaron_mass_m_e": 4.8, "hole_frohlich_coupling": 8.38, "hole_polaron_binding_meV": null, "hole_polaron_mass_m_e": null, "mean_longitudinal_polar_phonon_meV": 52}, "structure": {"cell": {"a": 8.379, "b": 9.544, "c": 6.902, "beta": 110.15}, "sites": [["K", "4e", 0, 0.1229, 0.25], ["Dy", "4e", 0, 0.5936, 0.25], ["C", "8f", 0.231, 0.3754, 0.2549], ["O", "8f", 0.0846, 0.3828, 0.1048], ["O", "8f", 0.1739, 0.2306, 0.7239], ["O", "8f", 0.232, 0.0215, 0.6185]], "relaxed_in": "r²SCAN", "starting_structure": "a calculated one from the Materials Project"}, "ground_state": {"method": "r²SCAN", "program": "our DFT code", "energy_above_hull_meV_per_atom": 0, "magnetic_order_without_4f_moments": "none"}, "notes_on_the_results": {"notes": ["ε∞ is 2.69 and ε₀ is 7.56, and 1/ε∞ − 1/ε₀, as a mean over directions, is 0.240. The longitudinal polar modes that screen most lie between 24 and 198 meV. One mean stands for them only roughly.", "Electrons, at the zone-boundary point k = (0, 1, 0): the conductivity mass is 1.2, and α uses ⟨√m⟩² = 1.3. Summed over the polar modes, α is 4.82, and with a mean phonon of 51 meV the length √(ħ/2mω) is 7.6 Å. The polaron is bound by 263 meV, and its mass is 4.8.", "Holes, at the zone-boundary point k = (0, 1, 0): the conductivity mass is 3.4, and α uses ⟨√m⟩² = 3.9. Summed over the polar modes, α is 8.38, and with a mean phonon of 51 meV the length √(ħ/2mω) is 4.4 Å. The polaron is bound by 525 meV, and its mass is 340. With the band's anisotropy, the coupling is taken to add to the polaron's mass as α = 9.81 would in a round band. By direction and band, the masses run from about 1.9 to 13 or more, so one mass stands for them only roughly. The polaron's binding and mass count as no value, since so strongly coupled a carrier may well trap itself and hop, which a large polaron's model doesn't describe."]}, "run_times": {"this_property": ["Our DFT code, r²SCAN DFPT Γ-point phonons, permittivity and Born charges with their ground state (20 atoms, 45 k-points): 6.2 min on 16 vCPUs (AMD EPYC).", "Our DFT code, r²SCAN single point with band energies (20 atoms, 45 k-points, bands at 105 k-points): 11 s on 16 vCPUs (AMD EPYC).", "Together these used 1.7 vCPU-hours."]}}